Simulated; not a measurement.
{"formula": "LaGdO3", "space_group": "Pnma", "property": "relaxed structure and formation energy", "method": {"name": "r²SCAN", "program": "dft", "known_error": "On oxides and halides in our tests, it missed measured formation enthalpies by 0.07 eV per atom and volumes by 1% on average. Its competing phases and elements may have used any of our builds. Put on one zero, their energies agreed within 0.13 meV per atom in nine of ten, but about one magnetic run in fifty ended in another state."}, "notes": ["The hull is built from a list of measured and predicted phases of these elements, in the same method. Most of those were relaxed by a learned potential and then loosely by DFT, which in a few left the potential's cell as it was.", "A label such as O1 counts that element's sites, in the structure's order.", "The formation energy is relative to double hcp La, ferromagnetic hcp Gd and O₂ molecules.", "The gap in r²SCAN is typically 20 to 30% too narrow, by our tests.", "r²SCAN can choose the wrong magnetic order, or give one to a crystal that really has none."], "caution": "Some of these results are doubtful; see the notes after them.", "structure": {"cell": {"a": 6.151, "b": 8.641, "c": 5.938}, "sites": [["La", "4c", 0.0491, 0.25, 0.484], ["Gd", "4a", 0, 0, 0], ["O", "4c", 0.4336, 0.25, 0.6365], ["O", "8d", 0.1914, 0.5727, 0.6894]], "relaxed_in": "r²SCAN", "before_relaxation": {"source": "a guess, made by putting other elements into another crystal's structure, and relaxing or resizing it with learned potentials", "space_group": "Pnma", "cell": {"a": 6.138, "b": 8.623, "c": 5.946}, "sites": [["La", "4c", 0.0489, 0.25, 0.4843], ["Gd", "4a", 0, 0, 0], ["O", "4c", 0.4348, 0.25, 0.6371], ["O", "8d", 0.1909, 0.5728, 0.6891]]}}, "values": {"formation_energy_eV_per_atom": -3.666, "energy_above_hull_meV_per_atom": 36, "cohesive_energy_eV_per_atom": 6.96, "band_gap_eV": 4.73, "gap_is_direct": false, "least_direct_gap_eV": 4.76, "density_g_per_cm3": 7.24, "volume_Å3_per_atom": 15.78, "magnetic_order": "antiferromagnetic", "kind_of_order_is_decided_in_this_method": false, "net_moment_μB_per_formula_unit": 0.0, "dimensions_of_bonding": 3, "is_polar": false, "nearest_neighbours_Å": {"Gd–O": 2.28, "La–O": 2.36}, "neighbours": {"La": "8 O (6 at 2.36 to 2.82 and 2 at 3.17 Å) [1 more O at 3.75 Å]", "Gd": "6 O (2 at 2.28, 2 at 2.29 and 2 at 2.34 Å) [GdO₆ octahedron, angles 86 to 94°]", "O1": "2 Gd at 2.34 Å and 2 La at 2.36 and 2.53 Å", "O2": "2 Gd at 2.28 and 2.29 Å and 3 La (1 at 2.37, 1 at 2.82 and 1 at 3.17 Å)"}, "shortest_distances_of_other_pairs_Å": {"La–Gd": 3.52}, "lowest_mixture_of_other_formulas": [{"formula": "Gd2O3", "space_group": "Ia-3", "share_of_atoms": 0.5, "formation_energy_eV_per_atom": -3.722, "structure_is_from": "the Materials Project"}, {"formula": "La2O3", "space_group": "P-3m1", "share_of_atoms": 0.5, "formation_energy_eV_per_atom": -3.683, "structure_is_from": "the Materials Project"}], "energy_above_that_mixture_meV_per_atom": 36}, "notes_on_the_results": {"notes": ["A learned potential took the relaxation's first steps, and DFT finished it. Its relaxation looked for no distortion of lower symmetry, except any that an order of spins or orbitals brings. A separate calculation of its harmonic phonons, in the same method, gave an imaginary mode. That may mean that the crystal would distort at 0 K, but in a metal or a magnet it can also be only an error of that calculation. These values are for the structure as given.", "Through its 8 O, La shares faces with 2 Gd, edges with 4 La and 4 Gd, and corners with 6 La and 2 Gd. Through its 6 O, Gd shares faces with 2 La, edges with 4 La, and corners with 2 La and 6 Gd (Gd–O–Gd 134 to 139°).", "Another structure of this formula, one built by analogy with a form of GdErO₃, in space group C2, lies 19 meV per atom below the crystal. That structure has a formation energy of −3.685 eV per atom and 17.1 Å³ per atom, and is listed with 40 atoms in its primitive cell. On its own mesh of k-points, that structure's gap is 3.6 eV in r²SCAN (a full calculation may find another magnetic order, and a gap that differs by about 1 eV).", "The relaxed crystal is itself among the listed phases, one built by analogy.", "The magnetic order is undecided, since the lowest states are too close to rank with confidence.", "The gap depends on the order: in r²SCAN and on the same k-points, another state, with a net moment of 3.5 μB per formula unit, has a gap that is 0.27 eV narrower.", "The band gap is indirect, from Γ to a point near k = (0, 0, 0.28). At their nearest, the two edges' k-points lie 0.29 Å⁻¹ apart. The least direct gap lies at Γ. Here k is in the reciprocal axes of the conventional cell."]}, "run_times": {"relaxation_and_ground_state": ["The learned potential PET-OMat, first guess at the structure, which DFT may not use (20 atoms): 9 s on 4 vCPUs (Intel Xeon).", "r²SCAN single point, 6 runs (20 atoms, spin-polarised): from 16 s (36 k-points, light settings) to 22 s (36 k-points) on 4 vCPUs (AMD EPYC), summing to 1.8 min.", "r²SCAN single point, 16 runs (spin-polarised): from 9 s (20 atoms, 36 k-points, light settings) to 29 s (20 atoms, 144 k-points) on 16 vCPUs (AMD EPYC), summing to 4.2 min.", "r²SCAN relaxation (20 atoms, 36 k-points, spin-polarised, 6 steps): 16 s on 16 vCPUs (AMD EPYC).", "r²SCAN single point with band energies, 2 runs (20 atoms, 144 k-points, spin-polarised): 21 s (bands at 21 k-points) and 32 s (bands at 94 k-points) on 16 vCPUs (AMD EPYC).", "Together these used 93 vCPU-minutes."]}}